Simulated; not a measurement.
{"formula": "Nb2IrB2", "space_group": "Immm", "property": "electric field gradients and quadrupole couplings", "method": {"name": "r²SCAN", "program": "dft", "known_error": "These runs use's own PAW data, which differ from the ground state's."}, "notes": ["The gradients are for atoms at rest. Vzz is the tensor's principal value of largest size. A coupling is the size of eQVzz/h, for the isotope's tabulated quadrupole moment Q (Stone, IAEA, INDC(NDS)-0833, 2021).", "Spin–orbit coupling is left out, which can move the gradients at and beside Ir. In our tests it moved some heavy elements' by next to nothing, and Bi's in Bi₂Se₃ by over half."], "caution": "Some of these results are doubtful; see the notes after them.", "values": {"sites": {"Nb": {"Vzz_1e21_V_per_m2": -2.63, "asymmetry": 0.16, "isotope": "93Nb", "quadrupole_coupling_size_MHz": 20.4, "highest_NQR_line_MHz": 3.39}, "Ir": {"Vzz_1e21_V_per_m2": 9.79, "asymmetry": 0.27, "Vzz_axis": "along a", "isotope": "191Ir", "quadrupole_coupling_size_MHz": 193, "highest_NQR_line_MHz": 97.8}, "B": {"Vzz_1e21_V_per_m2": -0.31, "asymmetry": 0.32, "isotope": "11B", "quadrupole_coupling_size_MHz": 0.302, "highest_NQR_line_MHz": 0.154}}}, "structure": {"cell": {"a": 3.33, "b": 4.788, "c": 7.553}, "sites": [["Nb", "4i", 0, 0, 0.2958], ["Ir", "2b", 0, 0.5, 0.5], ["B", "4g", 0, 0.3098, 0]], "relaxed_in": "r²SCAN", "starting_structure": "a calculated one from the Alexandria database"}, "ground_state": {"method": "r²SCAN", "program": "dft", "energy_above_hull_meV_per_atom": 46, "magnetic_order": "none"}, "notes_on_the_results": {"notes": ["By Löwdin's projections in the DFT code, Ir's d orbitals hold 7.72 electrons, and dxy + dx²−y² − (dxz + dyz)/2 − dz² is −0.03, with z along the axis of Vzz. These counts move charge from anions to cations, so they compare only between sites with like neighbours, and to about 0.03 electron. A positive imbalance makes Vzz more positive, but uneven p orbitals, which aren't counted, often outweigh it.", "The gradient at Ir is less sure than the known error says.", "At Nb and B, a coarser mesh of k-points may change the gradient by up to a quarter, or by 0.04 × 10²¹ V/m² where it is small."]}, "run_times": {"this_property": ["r²SCAN single point with electric field gradients (5 atoms, 6,912 k-points): 56 s on 4 vCPUs (Intel Xeon).", "r²SCAN single point with electric field gradients on a coarser k-mesh as a check (5 atoms, 3,200 k-points): 16 s on 4 vCPUs (Intel Xeon).", "r²SCAN single point (5 atoms, 1,536 k-points): 13 s on 4 vCPUs (Intel Xeon).", "Together these used 5.7 vCPU-minutes."]}}